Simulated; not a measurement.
{"formula": "CaMgVF6", "space_group": "P-31c", "property": "band gap", "method": {"name": "HSE06, without phonons or spin–orbit coupling", "program": "dft", "known_error": "In our tests on 44 magnetic insulators of 3d metals, HSE06 missed the measured gap, mostly an edge of absorption, by 0.7 eV on average, and was usually too wide."}, "notes": ["The least direct gap is taken within one spin.", "Excitations within a partly filled d shell can absorb light far below this gap.", "The remaining notes are on the crystal's structure and ground state.", "r²SCAN+U can choose the wrong magnetic order, or give one to a crystal that really has none."], "caution": "The crystal's structure or ground state is in some doubt; see the notes after the results.", "values": {"band_gap_eV": 3.87, "gap_type": "indirect, but nearly direct", "valence_top_at": "M", "conduction_bottom_at": "Γ", "least_direct_gap_eV": 3.89, "least_direct_gap_at": "Γ", "sizes_of_the_largest_moments_within_atomic_spheres_μB": {"V": 2.28}}, "structure": {"cell": {"a": 5.296, "c": 9.635}, "sites": [["Ca", "2b", 0, 0, 0], ["Mg", "2c", "1/3", "2/3", 0.25], ["V", "2d", "2/3", "1/3", 0.25], ["F", "12i", 0.0139, 0.3563, 0.1379]], "relaxed_in": "r²SCAN+U (U = 1 eV on V)", "starting_structure": "a calculated one from the Alexandria database"}, "ground_state": {"method": "r²SCAN+U", "program": "dft", "energy_above_hull_meV_per_atom": 31, "band_gap_eV": 2.88, "magnetic_order": "ferromagnetic", "kind_of_order_is_decided_in_this_method": false}, "notes_on_the_results": {"notes": ["Both edges belong to the majority spin.", "The remaining notes are on the crystal's structure and ground state.", "The magnetic order is undecided, since the lowest states are too close to rank with confidence.", "The gap depends on the order: in r²SCAN+U and on the same k-points, another state, with opposed spins and no net moment, has a gap that is 0.13 eV wider."]}, "run_times": {"this_property": ["HSE06 single point with band energies (18 atoms, 48 k-points, bands at 2 k-points, spin-polarised): 47 s on 16 vCPUs (AMD EPYC)."]}}